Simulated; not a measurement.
{"formula": "Mn2FeAlC", "space_group": "P4/mmm", "property": "magnetic ground state among collinear orders", "method": {"name": "r²SCAN", "program": "dft", "known_error": "On metals of V to Ni other than oxides and halides in our tests, it told rightly whether a magnet has a net moment or is an antiferromagnet in 82 of 96, made strong magnets' net moments 14% too large on average, and gave moments to 13 of 22 that have no magnetic order. Its competing phases and elements may have used any of our builds. Put on one zero, their energies agreed within 0.13 meV per atom in nine of ten, but about one magnetic run in fifty ended in another state."}, "notes": ["The moments are spins alone, and a site's is that within a sphere whose radius is about 0.4 of its atom's shortest bond.", "r²SCAN puts the magnetic metals Cr, Fe and Co too low in energy beside many of their compounds, so one that has been made can seem unstable, most of all where that element is among its competing phases.", "Plain r²SCAN's moments in the antiferromagnetic metals that we tested were about right where the measured ones are large, but 1 to 2 μB too high where those are about 2 μB or less. Plain r²SCAN also gives moments, small or large, to many metals that have no magnetic order."], "caution": "Some of these results are doubtful; see the notes after them.", "structure": {"cell": {"a": 3.975, "c": 3.778}, "sites": [["Mn", "2e", 0, 0.5, 0.5], ["Fe", "1a", 0, 0, 0], ["Al", "1c", 0.5, 0.5, 0], ["C", "1b", 0, 0, 0.5]], "relaxed_in": "r²SCAN", "starting_structure": "a calculated one from the Open Quantum Materials Database"}, "values": {"magnetic_order": "antiferromagnetic", "kind_of_order_is_decided_in_this_method": true, "net_moment_μB_per_formula_unit": 0.0, "site_moments_μB": {"Mn": [2.82, -2.82], "Fe": [2.14, -2.14], "Al": [0.09, -0.09], "C": [0.16, -0.16, 0.0]}, "list_of_orders": [{"order": "the ground state's order (spins opposed in 1/4 of the Fe–Mn pairs at 2.74 Å, 1/4 of the Mn–Mn pairs at 2.83 Å and half at 3.74 Å)", "energy_meV_per_magnetic_atom": -21}, {"order": "parallel spins", "energy_meV_per_magnetic_atom": 0}, {"order": "spins opposed in half of the Fe–Mn pairs at 2.74 Å, half of the Mn–Mn pairs at 2.83 Å and all at 3.74 Å", "energy_meV_per_magnetic_atom": 9.8}, {"order": "Fe opposed to Mn (spins opposed in all of the Fe–Mn pairs at 2.74 Å, none of the Mn–Mn pairs at 2.83 Å and none at 3.74 Å) (1.6 μB on Fe)", "energy_meV_per_magnetic_atom": 86}]}, "ground_state": {"method": "r²SCAN", "program": "dft", "energy_above_hull_meV_per_atom": 38}, "notes_on_the_results": {"notes": ["By their coarse meshes of k-points, the list's energies can be several meV off.", "Spins are opposed in 1/4 of the Fe–Mn pairs at 2.74 Å and in 1/4 of the Mn–Mn pairs at 2.81 Å. The spins form (111) layers 2.3 Å apart, two up and two down.", "This is the lowest state found from 16 collinear starts. The list's distances and energies, per Mn or Fe atom, are from rougher runs with fewer k-points, on the structure relaxed from parallel spins. With the two compared states relaxed and with the full k-points, this state lies 35 meV per Mn or Fe atom below parallel spins. The list leaves out further states, from +39 up.", "In its magnetic order, a distortion strains the crystal by up to 1.0% and shifts atoms by up to 0.07 Å, which is averaged out in the structure that is given."]}}